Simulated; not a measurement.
{"formula": "MnSnGeO6", "space_group": "P4_2nm", "property": "lattice thermal conductivity", "of": {"temperature_K": 600}, "method": {"name": "the phonons' Boltzmann equation with three-phonon, four-phonon and isotope scattering but none by spins, and wave-like tunnelling between branches, on forces from r²SCAN+U", "program": "The DFT code, phono3py 4.13 and FourPhonon 1.3, with our own scripts for the force constants", "known_error": "In our test of r²SCAN near 300 K on 44 crystals that are bonded in three dimensions, it lay typically 13% above single crystals' measured values and 50% above polycrystals', and one in ten was off by a factor of 2. None of those was a metal or a magnet, or held hydrogen."}, "notes": ["Sn and Ge are ordered here on sites with like surroundings, over which a real sample may mix them at random. The conductivity is the ordered model's. Scattering by disorder is left out, so the disordered alloy's may be several times lower, above all where it mixes unlike masses.", "The conductivity is a mean over directions, for the perfect lattice as it is at 0 K, whether or not that survives to this temperature.", "The force constants were fitted to the forces in 78 randomly displaced supercells, with Born charges found by perturbation theory with PBEsol+U, on the crystal as relaxed in that, with a U of 3.9 eV on Mn.", "The forces are those of the ferromagnetic state that was calculated, at 0 K. Heat that the spins carry is left out, and so is their scattering of phonons. That scattering would lower the lattice's part, above all where the spins are disordered. In our test at 300 K, MnF₂, MnO and MnTe, and NiO and Fe₂O₃ with a U, came out at 0.7 to 1.4 times their measured conductivities, but Cr₂O₃ at 3.4 times.", "The strongest bonds set the cubic forces' share, which says little of a loosely held atom.", "The carriers' medians are weighted by the heat that each mode carries, and that of the free path needn't be the product of the other two. These medians follow whichever modes still carry the heat, so more scattering can raise them.", "Branches are counted from the lowest at each wavevector.", "The phonons' mesh has 405 wavevectors, and a listed mode's share of the heat is that of all its equivalent wavevectors together. The modes nearest Γ also stand for the longer waves that the mesh misses, so their shares, and those of the lowest frequencies, depend on the mesh.", "Tunnelling between branches is in the conductivity, and is left out of the shares of the heat and of the medians.", "The heat capacity and the diffusivity too are the vibrations' alone.", "Wavevectors q are in the reciprocal axes of the conventional cell.", "The values leave out spin–orbit coupling.", "The remaining notes are on the crystal's structure and ground state.", "In our tests on oxides, the gap in r²SCAN with a U missed measured ones by 0.5 eV on average, and was about as often too wide as too narrow.", "r²SCAN+U can choose the wrong magnetic order, or give one to a crystal that really has none."], "structure": {"cell": {"a": 4.526, "c": 8.97}, "sites": [["Mn", "2a", 0, 0, 0], ["Sn", "2a", 0, 0, 0.3329], ["Ge", "2a", 0, 0, 0.6657], ["O", "4c", 0.1815, 0.1815, 0.8316], ["O", "4c", 0.2003, 0.2003, 0.5096], ["O", "4c", 0.2014, 0.2014, 0.1571]], "relaxed_in": "r²SCAN+U (U = 1.7 eV on Mn)", "starting_structure": "a calculated one from the Alexandria database"}, "values": {"conductivity_W_per_m_K": 10, "conductivity_by_axis_W_per_m_K": {"a": 9.4, "b": 9.4, "c": 12}, "isotopically_pure_conductivity_W_per_m_K": 10, "conductivity_in_100_nm_grains_W_per_m_K": 7.1, "conductivity_by_axis_within_one_100_nm_grain_W_per_m_K": {"a": 6.9, "b": 6.9, "c": 7.3}, "frequency_below_which_heat_is_carried_in_100_nm_grains_cm-1": {"50%": 120, "90%": 277}, "percent_of_heat_by_the_lowest_three_branches_in_100_nm_grains": 58, "lattice_thermal_diffusivity_mm2_per_s": 2.8, "isochoric_heat_capacity_MJ_per_m3_K": 3.68, "heat_carriers": {"median_free_path_nm": 31, "median_speed_km_per_s": 4.1, "median_lifetime_ps": 6.9, "percent_of_heat_capacity_that_carries_half_the_heat": 0.83}, "frequency_below_which_heat_is_carried_cm-1": {"50%": 94, "90%": 244}, "percent_of_heat_by_frequency_cm-1": {"0 to 50": 16, "50 to 100": 38, "100 to 150": 22, "150 to 200": 11, "200 to 250": 4, "250 to 300": 4, "300 to 350": 2, "over 350": 3}, "percent_of_heat_by_branch": {"1": 29, "2": 18, "3": 22, "4": 4, "5": 8, "6": 3, "7 to 54": 17}, "modes_that_carry_the_most_heat": [{"branch": 3, "at": "q = (1/9, 0, 1/5)", "equivalent_wavevectors": 8, "frequency_cm-1": 88, "speed_km_per_s": 7.8, "lifetime_ps": 12, "percent_of_heat": 5.7}, {"branch": 3, "at": "q = (0, 0, 1/5)", "equivalent_wavevectors": 2, "frequency_cm-1": 67, "speed_km_per_s": 8.8, "lifetime_ps": 36, "percent_of_heat": 5.6}, {"branch": 1, "at": "q = (1/9, 0, 0)", "equivalent_wavevectors": 4, "frequency_cm-1": 37, "speed_km_per_s": 4.4, "lifetime_ps": 41, "percent_of_heat": 3.7}, {"branch": 3, "at": "q = (1/9, 0, 0)", "equivalent_wavevectors": 4, "frequency_cm-1": 57, "speed_km_per_s": 6.8, "lifetime_ps": 16, "percent_of_heat": 3.3}, {"branch": 1, "at": "q = (1/9, 0, 1/5)", "equivalent_wavevectors": 8, "frequency_cm-1": 47, "speed_km_per_s": 4.2, "lifetime_ps": 24, "percent_of_heat": 3.1}, {"branch": 1, "at": "q = (1/9, 1/9, 1/5)", "equivalent_wavevectors": 8, "frequency_cm-1": 48, "speed_km_per_s": 3.7, "lifetime_ps": 25, "percent_of_heat": 2.4}, {"branch": 5, "at": "q = (1/9, 0, 2/5)", "equivalent_wavevectors": 8, "frequency_cm-1": 142, "speed_km_per_s": 7.4, "lifetime_ps": 6.7, "percent_of_heat": 2.1}, {"branch": 2, "at": "q = (1/9, 0, 1/5)", "equivalent_wavevectors": 8, "frequency_cm-1": 59, "speed_km_per_s": 5.2, "lifetime_ps": 10, "percent_of_heat": 2.1}], "heat_capacity_weighted_anharmonic_linewidth_percent_of_frequency": 2.1, "cubic_forces_at_classical_thermal_displacements_percent_of_harmonic": 18, "four_phonon_percent_of_heat_carrying_phonons_scattering": 6, "tunnelling_percent_of_conductivity": 7}, "ground_state": {"method": "r²SCAN+U", "program": "dft", "energy_above_hull_meV_per_atom": 42, "magnetic_order": "ferromagnetic"}, "notes_on_the_results": {"notes": ["The conductivity would be 6% higher without four-phonon scattering, and unchanged in the relaxation-time approximation.", "Our own correction for the longest sound waves, which phono3py's mesh samples poorly, gives 13% of the conductivity.", "The grains' walls are taken to scatter every phonon. The conductivity in grains includes 0.68 W/(m K) of tunnelling, which was calculated again with the walls' scattering added to the modes' widths. The values by axis within one grain include tunnelling.", "Tunnelling isn't calculated again for the mean values without four-phonon scattering and with one isotope of each element, but is held at 0.68 W/(m K).", "By the fitted force constants, the lowest optical mode at Γ is 122 cm⁻¹, moving the atoms mostly perpendicular to c, with 75% of its kinetic energy on Sn and 17% on Ge; and the lowest mode of the waves that double the cell, at Z, is 75 cm⁻¹, moving the atoms mostly perpendicular to c, with 45% of its kinetic energy on Sn, 21% on O, 21% on Ge and 13% on Mn. A mode can be low because its atoms are heavy, so these shares needn't show which atom is held most loosely.", "A separate calculation of its harmonic spectrum, by frozen waves, found no imaginary mode at its own wavevectors."]}, "run_times": {"this_property": ["Drawing of randomly displaced supercells: 3 s on 4 vCPUs (AMD EPYC).", "r²SCAN+U single point, 82 runs (spin-polarised): from 16 s (54 atoms, 12 k-points) to 2.1 min (90 atoms, 3×3×3 k-mesh) on 16 vCPUs, summing to 45 min.", "PBEsol+U single point, 3 runs (18 atoms, spin-polarised): from 16 s (75 k-points) to 34 s (256 k-points) on 4 vCPUs (AMD EPYC), summing to 77 s.", "PBEsol+U relaxation (18 atoms, 100 k-points, spin-polarised, 6 steps): 17 s on 16 vCPUs (AMD EPYC).", "PBEsol+U single point with band energies (18 atoms, 192 k-points, bands at 73 k-points, spin-polarised): 18 s on 16 vCPUs (AMD EPYC).", "PBEsol+U single point with band energies (18 atoms, 192 k-points, bands at 6 k-points, spin-polarised): 33 s on 4 vCPUs (AMD EPYC).", "PBEsol+U DFPT permittivity and Born charges with their ground state (18 atoms, 128 k-points, further k-points of its own for the field's response, spin-polarised): 80 s on 16 vCPUs (AMD EPYC).", "phono3py and FourPhonon, phonon Boltzmann transport with three-phonon scattering and randomly sampled four-phonon processes, after a fit of force constants to given forces (18 atoms, 405 three-phonon q-points): 7.3 min on 16 vCPUs (AMD EPYC).", "Together these used 15 vCPU-hours."]}}